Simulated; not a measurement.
{"formula": "LaNb3O9", "space_group": "P2_1/m", "property": "quasiparticle band gap", "method": {"name": "G₀W₀ from r²SCAN, without phonons or spin–orbit coupling, but for the values that name the coupling", "program": "dft", "known_error": "In our tests on 47 oxides of early transition metals, G₀W₀ from r²SCAN was nearly always too wide: by 0.3 eV on average against ten band gaps, and by 1.2 against 37 edges of absorption. With Ti, V or Cr that is probably partly because our basis is incomplete."}, "notes": ["r²SCAN puts the empty f levels of La among the d levels and mixes the two, which GW on fixed orbitals can't undo. Where those states form the conduction bottom, the gap can come out too wide. In our tests on eleven such crystals, a start from HSE06 gave from 0.7 eV less to 0.5 more than one from r²SCAN, and 0.2 less in the median, where in other wide gaps it gives 0.2 to 0.5 more.", "For the gap with spin–orbit coupling, each band edge is moved as the coupling moves it in r²SCAN.", "Excitons absorb light below this gap: by some tens of meV in a covalent semiconductor, by up to several tenths of an eV in an oxide, and by 1 to 4 eV where molecular ions or separate groups, such as NO₂⁻ or VO₄³⁻, hold them.", "The DFT code gives the quasiparticle levels, and our own scripts extrapolate them in plane waves and k-points and interpolate them onto a denser mesh of k-points.", "Coordinates of k are in the reciprocal axes of the conventional cell."], "values": {"band_gap_eV": 4.09, "gap_type": "indirect, but nearly direct", "valence_top_at": "near k = (0.12, 0.1, −0.2)", "conduction_bottom_at": "zone-boundary point k = (0, 0, 0.5)", "least_direct_gap_eV": 4.12, "least_direct_gap_at": "zone-boundary point k = (0, 0, 0.5)", "numerical_error_eV": 0.07, "quasiparticle_weight_at_valence_top": 0.73, "quasiparticle_weight_at_conduction_bottom": 0.78, "gap_between_the_same_states_in_r²SCAN_eV": 3.07, "gap_between_the_same_states_with_bare_exchange_eV": 13.4, "band_gap_with_spin_orbit_eV": 4.08, "least_direct_gap_with_spin_orbit_eV": 4.12}, "measured": ["Measured on LaNb3O9 (perovskite): band gap 3.22 eV."], "structure": {"cell": {"a": 5.479, "b": 7.592, "c": 8.216, "beta": 91.99}, "sites": [["La", "2e", 0.033, 0.25, 0.4358], ["Nb", "2a", 0, 0, 0], ["Nb", "4f", 0.4774, 0.0079, 0.7014], ["O", "2e", 0.08, 0.25, 0.9868], ["O", "2e", 0.3599, 0.25, 0.6636], ["O", "2e", 0.4487, 0.25, 0.3105], ["O", "4f", 0.157, 0.5511, 0.7879], ["O", "4f", 0.2692, 0.5357, 0.4658], ["O", "4f", 0.3156, 0.5468, 0.1219]], "relaxed_in": "r²SCAN", "starting_structure": "a calculated one from the Alexandria database"}, "ground_state": {"method": "r²SCAN", "program": "dft", "energy_above_hull_meV_per_atom": 0, "band_gap_eV": 3.07, "magnetic_order": "none"}, "notes_on_the_results": {"notes": ["At their nearest, the two edges' k-points lie 0.28 Å⁻¹ apart.", "Other k-points, in another valley or along a flat band, lie so near an edge in energy that whether the gap is direct is too close to tell. Taken at face value, the valence band is 0.01 eV lower at a point near k = (0, 0.25, 0.5) than at a point near k = (0.12, 0.1, −0.2), and the conduction band is 0.04 eV higher at the zone-boundary point k = (0.5, 0, 0) than at the zone-boundary point k = (0, 0, 0.5).", "On 16 k-points, with the screening and the empty bands cut off at 100 eV, G₀W₀'s gap is an unconverged 3.91 eV. Extrapolating the mesh, from 8 and 16 points, changes that by −0.03 eV. Extrapolating the basis, by runs with harder PAW files and cutoffs of up to 260 eV on a coarser mesh, and by a remainder that is fitted to higher cutoffs in small cells, changes it by +0.21 eV. An edge lies between the mesh's points, where the correction is interpolated. The numerical error is about ±0.07 eV, mostly from the basis.", "Spin–orbit coupling changes r²SCAN's gap by under 0.02 eV."]}, "run_times": {"this_property": ["G₀W₀@r²SCAN quasiparticle energies with their ground state, 4 runs (26 atoms): from 24 s (2 k-points, 880 bands, 100 eV screening cutoff) to 2.0 min (2 k-points, 1,748 bands, 165 eV screening cutoff) on 4 vCPUs (AMD EPYC), summing to 4.6 min.", "G₀W₀@r²SCAN quasiparticle energies with their ground state, 2 runs (26 atoms): 64 s (16 k-points, 880 bands, 100 eV screening cutoff) and 1.8 min (2 k-points, 3,356 bands, 260 eV screening cutoff) on 16 vCPUs (AMD EPYC).", "r²SCAN single point with band energies, 2 runs (26 atoms, 24 k-points): 15 s (bands at 3 k-points) and 15 s (bands at 2 k-points) on 4 vCPUs (AMD EPYC).", "r²SCAN+SOC single point with band energies (26 atoms, 24 k-points, with a search for the band edges over many further k-points): 27 s on 16 vCPUs (AMD EPYC).", "Together these used 73 vCPU-minutes."]}}